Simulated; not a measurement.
{"formula": "Y4C5", "space_group": "Pbam", "property": "dilute substitutional solute", "of": {"solute": "B", "on_the_site_of": "C"}, "method": {"name": "r²SCAN supercell, relaxed in a fixed cell and corrected for its strain", "program": "dft", "known_error": "In pure non-magnetic metals, plain r²SCAN missed 22 measured heats of solution by 0.13 eV on average and up to 0.5, 32 changes of volume by 0.6 Å³ and up to 3.8, with transition metals' the worst, and 18 bindings with a vacancy by 0.07 eV and up to 0.2, and all three heats at saturation were 0.3 to 0.7 eV too high; no compound was checked."}, "notes": ["One atom of B took the place of one of C in a supercell of 72 atoms that repeats every 9.9 Å, and the atoms were relaxed in the fixed cell. Each of three unlike sites was calculated.", "An element's sites are numbered in the order in which the structure lists them."], "structure": {"cell": {"a": 6.592, "b": 11.963, "c": 3.673}, "sites": [["Y", "4g", 0.1067, 0.1957, 0], ["Y", "4h", 0.2434, 0.9574, 0.5], ["C", "2a", 0, 0, 0], ["C", "4h", 0.0992, 0.656, 0.5], ["C", "4h", 0.1387, 0.7645, 0.5]], "relaxed_in": "r²SCAN", "starting_structure": "a calculated one from the Materials Project"}, "values": {"replaces": "C", "site": ["C", "4h", 0.0992, 0.656, 0.5], "heat_of_solution_from_its_element_eV": -0.54, "chemical_potential_of_the_replaced_atom_for_that_heat_from_its_element_eV": -0.58, "heat_of_solution_at_saturation_eV": 0.8, "change_of_volume_Å3_per_solute_atom": 3.7}, "ground_state": {"method": "r²SCAN", "program": "dft", "energy_above_hull_meV_per_atom": 0, "magnetic_order": "none"}, "notes_on_the_results": {"notes": ["Its heat of solution on C2 is −0.54 eV, counted from α-rhombohedral B (space group R-3m), so dissolving it gives off heat. That is for the growth of the host that favours the solute most, with a chemical potential, counted from the element at 0 K, of −0.58 eV for C, in equilibrium with solid Y₃C₄ from the Materials Project and solid Y₂C from the Materials Project. The heat would be 0.15 eV on C3 and 0.55 eV on C1. At saturation the heat on C2 is 0.80 eV, with chemical potentials, counted from the elements at 0 K, of −1.34 eV for B and −0.58 eV for C, in equilibrium with solid Y₃C₄ from the Materials Project and solid Y₃BC₃ (structure by analogy). That heat depends on how stable solid Y₃BC₃ really is, for which only a predicted structure was used. The higher the heat at saturation, the less dissolves there. The other elements' sites weren't calculated, and may be cheaper.", "With the B on C2, relaxing moves the nearest atom, C, by 0.01 Å outwards. The B ends 0.20 Å off the site, and as nearest neighbours has 1 C at 1.42 Å. By the cell's stress and the host's bulk modulus, each atom of B would swell the crystal by 3.7 Å³, or 23% of a mean atom's volume. The solute is set against the supercell relaxed without it, which lies 0.15 eV under the undistorted crystal. This state has no moments, and no run started with one on the solute.", "On C3 the B would change the volume by +4.0 Å³, and has 1 C at 1.40 Å. On C1 it would change the volume by +4.5 Å³, and has 6 Y at 2.52 to 2.57 Å.", "No site between the atoms was calculated. Each cell was relaxed again after the B had been pushed 0.3 Å off its place, so that no symmetry could hold it. That gained no more than 0.02 eV. A lower form may still have been missed. Zero-point motion and the entropy of vibrations are left out."]}, "run_times": {"this_property": ["Choice of a supercell: 2 s on 16 vCPUs (AMD EPYC).", "r²SCAN single point, 9 runs: from 12 s (18 atoms, 512 k-points) to 3.1 min (72 atoms, 128 k-points) on 16 vCPUs (AMD EPYC), summing to 15 min.", "r²SCAN relaxation in a fixed cell, 9 runs (72 atoms, 16 k-points): from 35 s (5 steps) to 1.8 min (8 steps) on 16 vCPUs (AMD EPYC), summing to 11 min.", "Together these used 6.8 vCPU-hours.", "Its runs, timed or not, include those on the perfect crystal, but not any shared ones behind its elements' energies and its competing phases."]}}